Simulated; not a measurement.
{"formula": "CsCdPdF5", "space_group": "Imma", "property": "band gap", "method": {"name": "HSE06, without phonons or spin–orbit coupling, but for the values that name the coupling", "program": "dft", "known_error": "We have no test on such crystals, and in our tests on nine compounds of Pd, Pt or Ir without moments, none an oxide, fluoride or chloride, HSE06 missed the measured gap by 0.3 eV on average, either way."}, "notes": ["If this gap lies between the filled and the empty d levels of Pd, excitations within that shell can absorb light far below it.", "Coordinates of k are in the reciprocal axes of the conventional cell."], "structure": {"cell": {"a": 6.645, "b": 7.973, "c": 10.79}, "sites": [["Cs", "4e", 0, 0.25, 0.6086], ["Cd", "4a", 0, 0, 0], ["Pd", "4c", 0.25, 0.25, 0.25], ["F", "4e", 0, 0.25, 0.9124], ["F", "16j", 0.2415, 0.0752, 0.3791]], "relaxed_in": "r²SCAN", "starting_structure": "a calculated one, made by putting other elements into a structure from the Materials Project or the Crystallography Open Database and relaxing it with the learned potential PET-OMat"}, "values": {"band_gap_eV": 3.08, "gap_type": "indirect", "valence_top_at": "Γ", "conduction_bottom_at": "zone-boundary point k = (0, 0, 1)", "least_direct_gap_eV": 3.15, "least_direct_gap_at": "Γ", "band_gap_with_spin_orbit_eV": 3.07}, "ground_state": {"method": "r²SCAN", "program": "dft", "energy_above_hull_meV_per_atom": 20, "band_gap_eV": 1.25, "magnetic_order": "none"}, "notes_on_the_results": {"notes": ["The gap with spin–orbit coupling is HSE06's, less the 0.01 eV that the coupling takes from the gap in r²SCAN on this structure."]}, "run_times": {"this_property": ["HSE06 single point with band energies (16 atoms, 4×4×4 k-mesh, bands at 1 k-point): 26 s on 16 vCPUs (Intel Xeon).", "r²SCAN+SOC single point with band energies (16 atoms, 45 k-points, with a search for the band edges over many further k-points): 12 s on 16 vCPUs (Intel Xeon).", "Together these used 10 vCPU-minutes.", "Of these, the runs added for a study of the band edges with spin–orbit coupling (methods run: r²SCAN+SOC) used 3.2 vCPU-minutes.", "A calculation may also rest on runs that weren't added for it."]}}